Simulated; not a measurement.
{"series": "On the (10-14) face of a dichloride of the CdCl₂ type, a metal atom takes 1 hfac in exchange for the surface's halide", "what_changes": "the compound", "about": "These values are gathered from the members' own records, and the series may have further members that aren't given here. A pair of members is compared in the methods that have both. The methods disagree on it if two put it in opposite orders, each by more than any stated margin, and it's otherwise too close to tell if one is within that margin. Signs are counted likewise. A percentage is null where the mean size is within the margin. Agreement between methods doesn't show that they're right.", "quantities": [{"quantity": "the energy to take up the last ligand from its acid, in eV", "methods_and_checks": ["A model of a step in thermal atomic layer etching. Materials and reagents are varied systematically, so this pair needn't be a known or workable etch. Each value is the energy of its equation's right side less the left, so a large positive one is a very unfavourable step. What isn't in square brackets is a gas. Each gas is the one written molecule, though some would condense or form dimers, as those of Al and Ga do strongly. Plane-wave PAW DFT, with no zero-point terms. Learned potentials proposed the structures, r²SCAN+rVV10 converged them, and any other method is a single point on those. RPBE has no dispersion term, so can put a state that dispersion binds, as it does a large adsorbed molecule, far too high. This sort missed our check against the temperatures at which chlorosilanes and TiCl₄ begin to etch fluoride powders, which tests only an order. Over 17 cases, the energy of an atom's whole removal from one flat face in r²SCAN+rVV10 put 28 of 38 like pairs (74%) in the measured order, where the mark was 75% and chance gives 50%. Those cases rest on seven slabs, and no other ligand or sort of surface was tested. With two or more ligands on the atom, one search alone can miss a far lower form. "], "members": [{"member": "CoCl₂", "note": "[surface] + Hhfac → [Co with 1 hfac] + HCl. hfac is hexafluoroacetylacetonate. HSE06-D3(BJ) is less sure here.", "r²SCAN+rVV10": 0.37, "HSE06-D3(BJ)": 0.57, "rev-vdW-DF2": 0.5, "RPBE": 1.07, "ωB97M-V": 0.32}, {"member": "FeCl₂", "note": "[surface] + Hhfac → [Fe with 1 hfac] + HCl. hfac is hexafluoroacetylacetonate. HSE06-D3(BJ), RPBE and rev-vdW-DF2 are less sure here. Its own record lists a doubt.", "r²SCAN+rVV10": 0.2, "HSE06-D3(BJ)": 0.45, "rev-vdW-DF2": 0.39, "RPBE": 0.86}, {"member": "MgCl₂", "note": "[surface] + Hhfac → [Mg with 1 hfac] + HCl. hfac is hexafluoroacetylacetonate.", "r²SCAN+rVV10": 0.01, "HSE06-D3(BJ)": 0.16, "rev-vdW-DF2": 0.08, "RPBE": 0.55, "ωB97M-V": -0.02}, {"member": "MnCl₂", "note": "[surface] + Hhfac → [Mn with 1 hfac] + HCl. hfac is hexafluoroacetylacetonate.", "r²SCAN+rVV10": 0.27, "HSE06-D3(BJ)": 0.44, "rev-vdW-DF2": 0.38, "RPBE": 0.91, "ωB97M-V": 0.25}, {"member": "NiCl₂", "note": "[surface] + Hhfac → [Ni with 1 hfac] + HCl. hfac is hexafluoroacetylacetonate. HSE06-D3(BJ) is less sure here.", "r²SCAN+rVV10": 0.32, "HSE06-D3(BJ)": 0.54, "rev-vdW-DF2": 0.5, "RPBE": 1.04, "ωB97M-V": 0.3}], "agreement": {"margin": 0.03, "all methods but RPBE": {"on_each_member's_sign": {"agree": 4, "disagree": 0, "too_close_to_tell": 1}, "on_each_pair's_order": {"agree": 8, "disagree": 0, "too_close_to_tell": 2}}, "all methods": {"on_each_member's_sign": {"agree": 4, "disagree": 0, "too_close_to_tell": 1}, "on_each_pair's_order": {"agree": 8, "disagree": 0, "too_close_to_tell": 2}}, "HSE06-D3(BJ) against r²SCAN+rVV10": {"on_each_member's_sign": {"agree": 4, "disagree": 0, "too_close_to_tell": 1}, "on_each_pair's_order": {"agree": 8, "disagree": 0, "too_close_to_tell": 2}, "mean_difference": 0.198, "mean_absolute_difference_as_percent_of_the_mean_size": 84.6, "mean_absolute_difference_in_changes_between_members_as_percent_of_their_mean_size": 29.8}, "rev-vdW-DF2 against r²SCAN+rVV10": {"on_each_member's_sign": {"agree": 4, "disagree": 0, "too_close_to_tell": 1}, "on_each_pair's_order": {"agree": 8, "disagree": 0, "too_close_to_tell": 2}, "mean_difference": 0.136, "mean_absolute_difference_as_percent_of_the_mean_size": 58.1, "mean_absolute_difference_in_changes_between_members_as_percent_of_their_mean_size": 36.9}, "ωB97M-V against r²SCAN+rVV10": {"on_each_member's_sign": {"agree": 3, "disagree": 0, "too_close_to_tell": 1}, "on_each_pair's_order": {"agree": 5, "disagree": 0, "too_close_to_tell": 1}, "mean_difference": -0.03, "mean_absolute_difference_as_percent_of_the_mean_size": 12.4, "mean_absolute_difference_in_changes_between_members_as_percent_of_their_mean_size": 8.8}, "RPBE against r²SCAN+rVV10": {"on_each_member's_sign": {"agree": 4, "disagree": 0, "too_close_to_tell": 1}, "on_each_pair's_order": {"agree": 9, "disagree": 0, "too_close_to_tell": 1}, "mean_difference": 0.652, "mean_absolute_difference_as_percent_of_the_mean_size": 278.6, "mean_absolute_difference_in_changes_between_members_as_percent_of_their_mean_size": 50.0}}}, {"quantity": "the energy for the atom to leave with its ligands, in eV", "methods_and_checks": ["A model of a step in thermal atomic layer etching. Materials and reagents are varied systematically, so this pair needn't be a known or workable etch. Each value is the energy of its equation's right side less the left, so a large positive one is a very unfavourable step. What isn't in square brackets is a gas. Each gas is the one written molecule, though some would condense or form dimers, as those of Al and Ga do strongly. Plane-wave PAW DFT, with no zero-point terms. Learned potentials proposed the structures, r²SCAN+rVV10 converged them, and any other method is a single point on those. RPBE has no dispersion term, so can put a state that dispersion binds, as it does a large adsorbed molecule, far too high. This sort missed our check against the temperatures at which chlorosilanes and TiCl₄ begin to etch fluoride powders, which tests only an order. Over 17 cases, the energy of an atom's whole removal from one flat face in r²SCAN+rVV10 put 28 of 38 like pairs (74%) in the measured order, where the mark was 75% and chance gives 50%. Those cases rest on seven slabs, and no other ligand or sort of surface was tested. With two or more ligands on the atom, one search alone can miss a far lower form. "], "members": [{"member": "CoCl₂", "note": "[Co with 1 hfac] → [vacancy] + CoCl(hfac). HSE06-D3(BJ) is less sure here.", "r²SCAN+rVV10": 2.11, "HSE06-D3(BJ)": 2.19, "rev-vdW-DF2": 1.32, "RPBE": -0.31, "ωB97M-V": 2.5}, {"member": "FeCl₂", "note": "[Fe with 1 hfac] → [vacancy] + FeCl(hfac). HSE06-D3(BJ), RPBE and rev-vdW-DF2 are less sure here. Its own record lists a doubt.", "r²SCAN+rVV10": 1.77, "HSE06-D3(BJ)": 2.83, "rev-vdW-DF2": 0.74, "RPBE": -0.85}, {"member": "MgCl₂", "note": "[Mg with 1 hfac] → [vacancy] + MgCl(hfac).", "r²SCAN+rVV10": 2.67, "HSE06-D3(BJ)": 2.66, "rev-vdW-DF2": 2.34, "RPBE": 0.89, "ωB97M-V": 2.72}, {"member": "MnCl₂", "note": "[Mn with 1 hfac] → [vacancy] + MnCl(hfac).", "r²SCAN+rVV10": 2.36, "HSE06-D3(BJ)": 2.42, "rev-vdW-DF2": 1.82, "RPBE": 0.18, "ωB97M-V": 2.6}, {"member": "NiCl₂", "note": "[Ni with 1 hfac] → [vacancy] + NiCl(hfac). HSE06-D3(BJ) is less sure here.", "r²SCAN+rVV10": 2.81, "HSE06-D3(BJ)": 2.53, "rev-vdW-DF2": 2.15, "RPBE": 0.38, "ωB97M-V": 2.88}], "agreement": {"margin": 0.03, "all methods but RPBE": {"on_each_member's_sign": {"agree": 5, "disagree": 0}, "on_each_pair's_order": {"agree": 5, "disagree": 5}}, "all methods": {"on_each_member's_sign": {"agree": 3, "disagree": 2}, "on_each_pair's_order": {"agree": 5, "disagree": 5}}, "HSE06-D3(BJ) against r²SCAN+rVV10": {"on_each_member's_sign": {"agree": 5, "disagree": 0}, "on_each_pair's_order": {"agree": 5, "disagree": 5}, "mean_difference": 0.182, "mean_absolute_difference_as_percent_of_the_mean_size": 12.7, "mean_absolute_difference_in_changes_between_members_as_percent_of_their_mean_size": 104.9}, "rev-vdW-DF2 against r²SCAN+rVV10": {"on_each_member's_sign": {"agree": 5, "disagree": 0}, "on_each_pair's_order": {"agree": 9, "disagree": 1}, "mean_difference": -0.67, "mean_absolute_difference_as_percent_of_the_mean_size": 28.6, "mean_absolute_difference_in_changes_between_members_as_percent_of_their_mean_size": 62.5}, "ωB97M-V against r²SCAN+rVV10": {"on_each_member's_sign": {"agree": 4, "disagree": 0}, "on_each_pair's_order": {"agree": 6, "disagree": 0}, "mean_difference": 0.188, "mean_absolute_difference_as_percent_of_the_mean_size": 7.5, "mean_absolute_difference_in_changes_between_members_as_percent_of_their_mean_size": 49.4}, "RPBE against r²SCAN+rVV10": {"on_each_member's_sign": {"agree": 3, "disagree": 2}, "on_each_pair's_order": {"agree": 9, "disagree": 1}, "mean_difference": -2.29, "mean_absolute_difference_as_percent_of_the_mean_size": 97.5, "mean_absolute_difference_in_changes_between_members_as_percent_of_their_mean_size": 73.1}}}, {"quantity": "the energy of the whole removal from this site, in eV", "methods_and_checks": ["A model of a step in thermal atomic layer etching. Materials and reagents are varied systematically, so this pair needn't be a known or workable etch. Each value is the energy of its equation's right side less the left, so a large positive one is a very unfavourable step. What isn't in square brackets is a gas. Each gas is the one written molecule, though some would condense or form dimers, as those of Al and Ga do strongly. Plane-wave PAW DFT, with no zero-point terms. Learned potentials proposed the structures, r²SCAN+rVV10 converged them, and any other method is a single point on those. RPBE has no dispersion term, so can put a state that dispersion binds, as it does a large adsorbed molecule, far too high. This sort missed our check against the temperatures at which chlorosilanes and TiCl₄ begin to etch fluoride powders, which tests only an order. Over 17 cases, the energy of an atom's whole removal from one flat face in r²SCAN+rVV10 put 28 of 38 like pairs (74%) in the measured order, where the mark was 75% and chance gives 50%. Those cases rest on seven slabs, and no other ligand or sort of surface was tested. With two or more ligands on the atom, one search alone can miss a far lower form. "], "members": [{"member": "CoCl₂", "note": "[surface] + Hhfac → [vacancy] + CoCl(hfac) + HCl. HSE06-D3(BJ) is less sure here.", "r²SCAN+rVV10": 2.48, "HSE06-D3(BJ)": 2.76, "rev-vdW-DF2": 1.82, "RPBE": 0.75, "ωB97M-V": 2.82}, {"member": "FeCl₂", "note": "[surface] + Hhfac → [vacancy] + FeCl(hfac) + HCl. HSE06-D3(BJ), RPBE and rev-vdW-DF2 are less sure here. Its own record lists a doubt.", "r²SCAN+rVV10": 1.97, "HSE06-D3(BJ)": 3.29, "rev-vdW-DF2": 1.13, "RPBE": 0.01}, {"member": "MgCl₂", "note": "[surface] + Hhfac → [vacancy] + MgCl(hfac) + HCl.", "r²SCAN+rVV10": 2.68, "HSE06-D3(BJ)": 2.82, "rev-vdW-DF2": 2.42, "RPBE": 1.44, "ωB97M-V": 2.69}, {"member": "MnCl₂", "note": "[surface] + Hhfac → [vacancy] + MnCl(hfac) + HCl.", "r²SCAN+rVV10": 2.63, "HSE06-D3(BJ)": 2.86, "rev-vdW-DF2": 2.2, "RPBE": 1.09, "ωB97M-V": 2.85}, {"member": "NiCl₂", "note": "[surface] + Hhfac → [vacancy] + NiCl(hfac) + HCl.", "r²SCAN+rVV10": 3.13, "HSE06-D3(BJ)": 3.07, "rev-vdW-DF2": 2.64, "RPBE": 1.42, "ωB97M-V": 3.19}], "agreement": {"margin": 0.03, "all methods but RPBE": {"on_each_member's_sign": {"agree": 5, "disagree": 0}, "on_each_pair's_order": {"agree": 3, "disagree": 6, "too_close_to_tell": 1}}, "all methods": {"on_each_member's_sign": {"agree": 4, "disagree": 0, "too_close_to_tell": 1}, "on_each_pair's_order": {"agree": 2, "disagree": 6, "too_close_to_tell": 2}}, "HSE06-D3(BJ) against r²SCAN+rVV10": {"on_each_member's_sign": {"agree": 5, "disagree": 0}, "on_each_pair's_order": {"agree": 5, "disagree": 5}, "mean_difference": 0.382, "mean_absolute_difference_as_percent_of_the_mean_size": 15.7, "mean_absolute_difference_in_changes_between_members_as_percent_of_their_mean_size": 115.1}, "rev-vdW-DF2 against r²SCAN+rVV10": {"on_each_member's_sign": {"agree": 5, "disagree": 0}, "on_each_pair's_order": {"agree": 10, "disagree": 0}, "mean_difference": -0.536, "mean_absolute_difference_as_percent_of_the_mean_size": 20.8, "mean_absolute_difference_in_changes_between_members_as_percent_of_their_mean_size": 55.2}, "ωB97M-V against r²SCAN+rVV10": {"on_each_member's_sign": {"agree": 4, "disagree": 0}, "on_each_pair's_order": {"agree": 3, "disagree": 2, "too_close_to_tell": 1}, "mean_difference": 0.157, "mean_absolute_difference_as_percent_of_the_mean_size": 5.8, "mean_absolute_difference_in_changes_between_members_as_percent_of_their_mean_size": 57.5}, "RPBE against r²SCAN+rVV10": {"on_each_member's_sign": {"agree": 4, "disagree": 0, "too_close_to_tell": 1}, "on_each_pair's_order": {"agree": 9, "disagree": 0, "too_close_to_tell": 1}, "mean_difference": -1.64, "mean_absolute_difference_as_percent_of_the_mean_size": 63.5, "mean_absolute_difference_in_changes_between_members_as_percent_of_their_mean_size": 64.7}}}, {"quantity": "the energy of the whole removal from the bulk crystal, in eV", "methods_and_checks": ["A model of a step in thermal atomic layer etching. Materials and reagents are varied systematically, so this pair needn't be a known or workable etch. Each value is the energy of its equation's right side less the left, so a large positive one is a very unfavourable step. What isn't in square brackets is a gas. Each gas is the one written molecule, though some would condense or form dimers, as those of Al and Ga do strongly. Plane-wave PAW DFT, with no zero-point terms. Learned potentials proposed the structures, r²SCAN+rVV10 converged them, and any other method is a single point on those. RPBE has no dispersion term, so can put a state that dispersion binds, as it does a large adsorbed molecule, far too high. This sort missed our check against the temperatures at which chlorosilanes and TiCl₄ begin to etch fluoride powders, which tests only an order. Over 17 cases, the energy of an atom's whole removal from one flat face in r²SCAN+rVV10 put 28 of 38 like pairs (74%) in the measured order, where the mark was 75% and chance gives 50%. Those cases rest on seven slabs, and no other ligand or sort of surface was tested. With two or more ligands on the atom, one search alone can miss a far lower form. "], "members": [{"member": "CoCl₂", "note": "[Co's share of the crystal] + Hhfac → CoCl(hfac) + HCl.", "r²SCAN+rVV10": 1.93, "HSE06-D3(BJ)": 2.08, "rev-vdW-DF2": 1.59, "RPBE": 0.64, "ωB97M-V": 2.09}, {"member": "FeCl₂", "note": "[Fe's share of the crystal] + Hhfac → FeCl(hfac) + HCl. Its own record lists a doubt.", "r²SCAN+rVV10": 1.71, "HSE06-D3(BJ)": 1.99, "rev-vdW-DF2": 1.5, "RPBE": 0.5}, {"member": "MgCl₂", "note": "[Mg's share of the crystal] + Hhfac → MgCl(hfac) + HCl.", "r²SCAN+rVV10": 2.0, "HSE06-D3(BJ)": 2.12, "rev-vdW-DF2": 1.77, "RPBE": 0.98, "ωB97M-V": 2.0}, {"member": "MnCl₂", "note": "[Mn's share of the crystal] + Hhfac → MnCl(hfac) + HCl.", "r²SCAN+rVV10": 2.11, "HSE06-D3(BJ)": 2.26, "rev-vdW-DF2": 1.79, "RPBE": 0.89, "ωB97M-V": 2.23}, {"member": "NiCl₂", "note": "[Ni's share of the crystal] + Hhfac → NiCl(hfac) + HCl.", "r²SCAN+rVV10": 2.32, "HSE06-D3(BJ)": 2.33, "rev-vdW-DF2": 1.92, "RPBE": 0.92, "ωB97M-V": 2.34}], "agreement": {"margin": 0.03, "all methods but RPBE": {"on_each_member's_sign": {"agree": 5, "disagree": 0}, "on_each_pair's_order": {"agree": 8, "disagree": 1, "too_close_to_tell": 1}}, "all methods": {"on_each_member's_sign": {"agree": 5, "disagree": 0}, "on_each_pair's_order": {"agree": 6, "disagree": 3, "too_close_to_tell": 1}}, "HSE06-D3(BJ) against r²SCAN+rVV10": {"on_each_member's_sign": {"agree": 5, "disagree": 0}, "on_each_pair's_order": {"agree": 10, "disagree": 0}, "mean_difference": 0.142, "mean_absolute_difference_as_percent_of_the_mean_size": 7.1, "mean_absolute_difference_in_changes_between_members_as_percent_of_their_mean_size": 40.7}, "rev-vdW-DF2 against r²SCAN+rVV10": {"on_each_member's_sign": {"agree": 5, "disagree": 0}, "on_each_pair's_order": {"agree": 9, "disagree": 0, "too_close_to_tell": 1}, "mean_difference": -0.3, "mean_absolute_difference_as_percent_of_the_mean_size": 14.9, "mean_absolute_difference_in_changes_between_members_as_percent_of_their_mean_size": 35.0}, "ωB97M-V against r²SCAN+rVV10": {"on_each_member's_sign": {"agree": 4, "disagree": 0}, "on_each_pair's_order": {"agree": 5, "disagree": 1}, "mean_difference": 0.075, "mean_absolute_difference_as_percent_of_the_mean_size": 3.6, "mean_absolute_difference_in_changes_between_members_as_percent_of_their_mean_size": 45.3}, "RPBE against r²SCAN+rVV10": {"on_each_member's_sign": {"agree": 5, "disagree": 0}, "on_each_pair's_order": {"agree": 7, "disagree": 2, "too_close_to_tell": 1}, "mean_difference": -1.23, "mean_absolute_difference_as_percent_of_the_mean_size": 61.0, "mean_absolute_difference_in_changes_between_members_as_percent_of_their_mean_size": 60.0}}}]}